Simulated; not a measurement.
{"formula": "Pb2(VO)3(SeO3)5", "space_group": "Pnma", "property": "the gap and the moments in HISS, a hybrid with two range separations", "method": {"name": "a middle-range hybrid, starting from the crystal as relaxed in r²SCAN+U (U = 1 eV on V)", "program": "dft", "run_in": "HISS", "in_general": "HISS has exact exchange only at middle range (Lucero et al., 2012). Spin–orbit coupling and zero-point motion are left out. Allowing for those, in our tests it usually beat HSE06 in main-group semiconductors above 1.5 eV (tetrahedral ones mostly within 0.3), copper and silver halides, and wide-gap ionic crystals, though there it stays too narrow. Narrower gaps were too wide, and transition-metal oxides' by up to 3 eV. The DFT code gives the levels and the moments, and our own scripts find the band edges among them.", "caveats": ["Spin–orbit coupling, which is left out, may narrow this gap. In our tests on 186 insulators with lead, pooled over methods from PBE and r²SCAN to hybrids and G₀W₀, it took 0.3 eV off the gap in the median, and up to 1.4.", "The authors of HISS fitted its three parameters partly to the band gaps of a small set of solids, and this crystal may have been among them."]}, "notes": ["The DFT code calculated the crystal as relaxed in r²SCAN+U, with no atom moved and in its magnetic order, in HISS, which has exact exchange only at middle range, on PBE: at most 36%, where two electrons are 0.8 Å apart, and none where they meet or are far apart."], "structure": {"cell": {"a": 17.003, "b": 10.741, "c": 9.064}, "sites": [["Pb", "4c", 0.1908, 0.25, 0.1215], ["Pb", "4c", 0.2824, 0.25, 0.6416], ["V", "4c", 0.4776, 0.25, 0.5206], ["V", "8d", 0.1575, 0.5068, 0.4697], ["Se", "4c", 0.0616, 0.25, 0.601], ["Se", "8d", 0.0462, 0.0195, 0.1831], ["Se", "8d", 0.1862, 0.5205, 0.824], ["O", "4c", 0.04, 0.25, 0.7796], ["O", "4c", 0.4292, 0.25, 0.3681], ["O", "8d", 0.0573, 0.1159, 0.0324], ["O", "8d", 0.085, 0.6012, 0.4588], ["O", "8d", 0.0901, 0.6127, 0.1169], ["O", "8d", 0.1211, 0.0855, 0.2825], ["O", "8d", 0.1298, 0.1299, 0.603], ["O", "8d", 0.215, 0.5656, 0.649], ["O", "8d", 0.2423, 0.6227, 0.919], ["O", "8d", 0.2492, 0.6014, 0.3612]], "relaxed_in": "r²SCAN+U (U = 1 eV on V)", "starting_structure": "a measured one from the Crystallography Open Database"}, "values": {"band_gap_by_HISS_in_eV": 4.97, "excess_of_the_least_direct_gap_over_the_band_gap_by_HISS_in_eV": 0}, "notes_on_the_results": {"notes": ["Band gap (HISS): 4.97 eV, direct, at Γ. Spin–orbit coupling, which is left out, may narrow this gap. In our tests on 186 insulators with lead, pooled over methods from PBE and r²SCAN to hybrids and G₀W₀, it took 0.3 eV off the gap in the median, and up to 1.4. r²SCAN+U's own gap is 2.36 eV, and direct.", "Moments in HISS: V1 0.73 (0.72 before), V2 0.72 (0.71 before) μB, with a net moment of 0.00 μB per formula unit."]}, "run_times": {"this_calculation": ["HISS single point with band energies (112 atoms, 4 k-points, bands at 1 k-point, spin-polarised): 60 min on 32 vCPUs (Intel Xeon)."]}}